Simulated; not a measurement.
{"formula": "Y4AuPSe2", "space_group": "P2/m", "property": "electric field gradients and quadrupole couplings", "method": {"name": "r²SCAN", "program": "dft", "known_error": "These runs use's own PAW data, which differ from the ground state's."}, "notes": ["The gradients are for atoms at rest. Vzz is the tensor's principal value of largest size. A coupling is the size of eQVzz/h, for the isotope's tabulated quadrupole moment Q (Stone, IAEA, INDC(NDS)-0833, 2021). A site's number counts its element's sites in the structure's order.", "Spin–orbit coupling is left out, which can move the gradients at and beside Au. In our tests it moved some heavy elements' by next to nothing, and Bi's in Bi₂Se₃ by over half."], "caution": "Some of these results are doubtful; see the notes after them.", "values": {"sites": {"Y1": {"Vzz_1e21_V_per_m2": 0.6, "asymmetry": 0.83}, "Y2": {"Vzz_1e21_V_per_m2": -0.35, "asymmetry": 0.55}, "Au": {"Vzz_1e21_V_per_m2": 16.3, "asymmetry": 0.49, "Vzz_axis": "along b", "isotope": "197Au", "quadrupole_coupling_size_MHz": 215, "highest_NQR_line_MHz": 112}, "P": {"Vzz_1e21_V_per_m2": 0.68, "asymmetry": 0.19}, "Se1": {"Vzz_1e21_V_per_m2": 2.63, "asymmetry": 0.66}, "Se2": {"Vzz_1e21_V_per_m2": -1.63, "asymmetry": 0.23}}}, "structure": {"cell": {"a": 7.142, "b": 4.025, "c": 7.128, "beta": 108.63}, "sites": [["Y", "2m", 0.2357, 0, 0.7379], ["Y", "2n", 0.2423, 0.5, 0.2536], ["Au", "1a", 0, 0, 0], ["P", "1f", 0, 0.5, 0.5], ["Se", "1e", 0.5, 0.5, 0], ["Se", "1g", 0.5, 0, 0.5]], "relaxed_in": "r²SCAN", "starting_structure": "a calculated one from the Alexandria database"}, "ground_state": {"method": "r²SCAN", "program": "dft", "energy_above_hull_meV_per_atom": 69, "magnetic_order": "none"}, "notes_on_the_results": {"notes": ["By Löwdin's projections in the DFT code, Au's d orbitals hold 9.56 electrons, and dxy + dx²−y² − (dxz + dyz)/2 − dz² is 0.00, with z along the axis of Vzz. These counts move charge from anions to cations, so they compare only between sites with like neighbours, and to about 0.03 electron. A positive imbalance makes Vzz more positive, but uneven p orbitals, which aren't counted, often outweigh it.", "The gradient at Au is less sure than the known error says. Those of linear gold(I) were 11 to 38% too small, and those of square-planar gold(III) up to 1.9 mm/s off, most of all where the measured one is near zero.", "At Y1, Y2, P, Se1 and Se2, a coarser mesh of k-points may change the gradient by up to a quarter, or by 0.04 × 10²¹ V/m² where it is small.", "Where the asymmetry is near 1, Vzz's sign and axis say little."]}, "run_times": {"this_property": ["r²SCAN single point with electric field gradients (8 atoms, 1,920 k-points): 2.9 min on 16 vCPUs (Intel Xeon).", "r²SCAN single point with electric field gradients on a coarser k-mesh as a check (8 atoms, 960 k-points): 1.9 min on 4 vCPUs (Intel Xeon).", "r²SCAN single point (8 atoms, 420 k-points): 11 s on 16 vCPUs (AMD EPYC).", "Together these used 56 vCPU-minutes."]}}